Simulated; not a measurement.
{"formula": "Al4SnS7", "space_group": "Pmn2_1", "property": "band gap under pressure", "method": {"name": "r²SCAN, from cells of slightly less and more volume with the shape and atoms relaxed, at 0 K", "program": "dft", "known_error": "In our tests of r²SCAN on nine mostly stiff crystals without moments, the gap's dE/d ln V was on average 1.0 eV from the measured one and its dE/dP 7 meV per GPa, though a soft crystal's error per GPa can be many times that."}, "notes": ["The slopes leave out spin–orbit coupling, which can change them.", "The remaining notes are on the crystal's structure and ground state.", "The crystal lies 8 meV per atom above another structure of this formula, one built by analogy with a form of Ga₄SnS₇, in space group Pc.", "The gap in r²SCAN is typically 20 to 30% too narrow, by our tests."], "values": {"gap_slope_with_pressure_meV_per_GPa": -41.8, "gap_slope_with_log_volume_eV": 1.04, "least_direct_gap_slope_with_log_volume_eV": 1.05, "hydrostatic_bulk_modulus_GPa": 24.9}, "structure": {"cell": {"a": 14.981, "b": 6.389, "c": 5.983}, "sites": [["Al", "4b", 0.1231, 0.1596, 0], ["Al", "4b", 0.2465, 0.68, 0.0077], ["Sn", "2a", 0, 0.4821, 0.5304], ["S", "2a", 0, 0.3426, 0.1028], ["S", "4b", 0.1207, 0.1869, 0.6194], ["S", "4b", 0.1242, 0.8347, 0.1188], ["S", "4b", 0.2464, 0.338, 0.1242]], "relaxed_in": "r²SCAN", "starting_structure": "a calculated one from the Alexandria database"}, "ground_state": {"method": "r²SCAN", "program": "dft", "energy_above_hull_meV_per_atom": 8, "band_gap_eV": 3.32, "band_gap_with_spin_orbit_eV": 3.24, "magnetic_order": "none"}, "notes_on_the_results": {"notes": ["With 2% less and more volume (steps of 0.02 in ln V), and the shape and atoms relaxed, the pressure changes by +0.53 and −0.47 GPa, which is a bulk modulus of 24.9 GPa. Each 1% of volume changes a by 0.32%, b by 0.39% and c by 0.29%.", "The r²SCAN gap changes by −21 meV when squeezed and by +21 meV when stretched, so dE/d ln V is 1.04 eV and dE/dP is −41.8 meV per GPa.", "The least direct gap changes by −21 meV when squeezed and by +22 meV when stretched, so its dE/d ln V is 1.05 eV and its dE/dP is −42.3 meV per GPa."]}, "run_times": {"this_property": ["r²SCAN relaxation in a fixed cell, 6 runs (24 atoms, 80 k-points): from 23 s (3 steps) to 45 s (5 steps) on 16 vCPUs, summing to 3.4 min.", "r²SCAN single point with band energies, 3 runs (24 atoms, 18 k-points, bands at 30 k-points): 12 to 15 s each on 16 vCPUs (AMD EPYC), summing to 41 s.", "Together these used 66 vCPU-minutes."]}}